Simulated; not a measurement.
{"formula": "K3CmSi2O7", "space_group": "P6_3/mmc", "property": "relaxed structure and formation energy", "method": {"name": "r²SCAN", "program": "dft", "known_error": "On compounds of Pa to Cm in our tests, with or without rVV10, it missed over 50 measured formation enthalpies by 0.07 to 0.08 eV per atom and 147 volumes by 2.2% on average."}, "notes": ["DFT took every step of the relaxation. No distortion of lower symmetry was looked for, except any that an order of spins or orbitals brings, so the crystal may be unstable against one.", "The values with spin–orbit coupling rest on a further run, with no atom moved and the spins started along c. All the others leave it out. With Pa to Cm we haven't tested the coupling's effect on the formation energy against measurement, and it can differ much between functionals and between programs.", "The hull is built from a list of measured and predicted phases of these elements, in the same method. Most of those were relaxed by a learned potential and then loosely by DFT, which in a few left the potential's cell as it was.", "In our tests the cohesive energies of Th to Cm missed by up to 1 eV per atom.", "The density takes Cm's mass number as 247.", "A label such as K1 counts that element's sites, in the structure's order.", "Nearly all the compounds of Cm from which the hull is built are copies of like elements' compounds, so a missing competing phase is likelier than usual.", "Curium has no stable isotope, so this crystal is radioactive.", "The gap in r²SCAN is typically 20 to 30% too narrow, by our tests.", "With spin–orbit coupling a gap in r²SCAN is usually too narrow, so it needn't be nearer the real one than the gap without.", "r²SCAN can choose the wrong magnetic order, or give one to a crystal that really has none."], "caution": "Some of these results are doubtful; see the notes after them.", "structure": {"cell": {"a": 5.867, "c": 14.349}, "sites": [["K", "2b", 0, 0, 0.25], ["K", "4f", "1/3", "2/3", 0.5863], ["Cm", "2a", 0, 0, 0], ["Si", "4f", "1/3", "2/3", 0.1353], ["O", "2c", "1/3", "2/3", 0.25], ["O", "12k", 0.1819, 0.3638, 0.0993]], "relaxed_in": "r²SCAN", "before_relaxation": {"source": "a guess, made by putting other elements into another crystal's structure, with its cell estimated from like compounds, by learned potentials and a fit to DFT's volumes", "space_group": "P6_3/mmc", "cell": {"a": 5.889, "c": 14.386}, "sites": [["K", "2b", 0, 0, 0.25], ["K", "4f", "1/3", "2/3", 0.5866], ["Cm", "2a", 0, 0, 0], ["Si", "4f", "1/3", "2/3", 0.1351], ["O", "2c", "1/3", "2/3", 0.25], ["O", "12k", 0.1822, 0.3644, 0.099]]}}, "values": {"formation_energy_eV_per_atom": -2.851, "energy_above_hull_meV_per_atom": 9, "cohesive_energy_eV_per_atom": 5.59, "band_gap_eV": 3.18, "gap_is_direct": false, "least_direct_gap_eV": 3.24, "density_g_per_cm3": 4.14, "volume_Å3_per_atom": 16.45, "magnetic_order": "ferromagnetic", "kind_of_order_is_decided_in_this_method": false, "net_moment_μB_per_formula_unit": 7.0, "formation_energy_with_spin_orbit_eV_per_atom": -2.845, "band_gap_with_spin_orbit_eV": 2.66, "dimensions_of_bonding": 3, "is_polar": false, "nearest_neighbours_Å": {"Si–O": 1.62, "Cm–O": 2.33, "K–O": 2.85}, "neighbours": {"K1": "9 O (6 at 2.85 and 3 at 3.39 Å)", "K2": "9 O (6 at 2.94 and 3 at 3.08 Å)", "Cm": "6 O at 2.33 Å [CmO₆ octahedron, angles 87 to 93°]", "Si": "4 O (3 at 1.62 and 1 at 1.65 Å) [SiO₄ tetrahedron]", "O1": "2 Si at 1.65 Å (180° apart) and 3 K at 3.39 Å", "O2": "1 Si at 1.62 Å, 1 Cm at 2.33 Å and 4 K (1 at 2.85, 2 at 2.94 and 1 at 3.08 Å)"}, "shortest_distances_of_other_pairs_Å": {"K–Si": 3.18, "Si–Si": 3.29, "K–Cm": 3.59, "Cm–Si": 3.9}, "lowest_mixture_of_other_formulas": [{"formula": "K2SiO3", "space_group": "Cmce", "share_of_atoms": 0.671, "formation_energy_eV_per_atom": -2.538, "structure_is_by_analogy": true}, {"formula": "KCm9Si6O26", "space_group": "P3", "share_of_atoms": 0.294, "formation_energy_eV_per_atom": -3.376, "structure_is_by_analogy": true}, {"formula": "Cm2O3", "space_group": "Ia-3", "share_of_atoms": 0.035, "formation_energy_eV_per_atom": -3.499, "structure_is_by_analogy": true}], "energy_above_that_mixture_meV_per_atom": -33}, "notes_on_the_results": {"notes": ["Another state ties with parallel spins, which are shown by convention.", "The lowest orders that were compared lie within 1 meV per magnetic atom of each other, so in this method the crystal would order only below about 10 K, if at all, unless other pairs of spins couple more strongly.", "Through its 6 O, Cm shares corners with 6 Si. Through its 4 O, Si shares corners with 3 Cm and 1 Si (Si–O–Si 180°). That count leaves out K.", "The formation energy is relative to bcc K, antiferromagnetic distorted double hcp Cm, diamond Si and O₂ molecules.", "The crystal lies 9 meV per atom above another structure of this formula, one built by analogy with a form of K₃GdSi₂O₇, in space group P6_3/mcm. That structure has a formation energy of −2.860 eV per atom and 16.3 Å³ per atom, and is listed with 78 atoms in its primitive cell. On its own mesh of k-points, that structure's gap is 3.2 eV in r²SCAN (a full calculation may find another magnetic order, and a gap that differs by about 1 eV).", "The K₂SiO₃ in the mixture lies 5 meV per atom below a measured form, which is in space group P2_1/c (COD 1530995).", "The relaxed crystal is itself among the listed phases, one built by analogy with a form of K₃LuSi₂O₇.", "The magnetic order is undecided, since the lowest states are too close to rank with confidence.", "The gap depends on the order: in r²SCAN and on the same k-points, another state, with opposed spins and no net moment, has a gap that is 0.05 eV wider.", "The band gap is indirect, from K to Γ. Both edges of the gap belong to the majority spin. The least direct gap within one spin lies at Γ."]}, "run_times": {"relaxation_and_ground_state": ["r²SCAN single point, 3 runs (26 atoms, 32 k-points, spin-polarised): from 57 s (light settings) to 81 s on 4 vCPUs (Intel Xeon), summing to 3.3 min.", "r²SCAN single point, 8 runs (spin-polarised): from 22 s (26 atoms, 192 k-points) to 4.6 min (52 atoms, 96 k-points) on 16 vCPUs, summing to 13 min.", "r²SCAN relaxation (26 atoms, 32 k-points, spin-polarised, 6 steps): 54 s on 16 vCPUs (Intel Xeon).", "r²SCAN single point with band energies, 3 runs (26 atoms, spin-polarised): from 42 s (32 k-points, bands at 12 k-points) to 81 s (192 k-points, bands at 17 k-points) on 16 vCPUs (Intel Xeon), summing to 3.4 min.", "r²SCAN+SOC single point with band energies, 2 runs (26 atoms, 32 k-points): 4.6 min (bands at 12 k-points) and 12 min (with a search for the band edges over many further k-points) on 16 vCPUs (Intel Xeon).", "Together these used 9.0 vCPU-hours."]}}